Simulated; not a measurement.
{"reaction": "RhCp(CO)(py) → RhCp(CO) + pyridine", "what": "Loss of py from carbonyl(cyclopentadienyl)(pyridine)rhodium as a neutral molecule, in the gas", "ligands": {"Cp": "cyclopentadienyl", "CO": "carbonyl", "py": "pyridine"}, "about": "Each species is calculated as one uncharged molecule in vacuum, in its lowest form found, whatever its form in a real solid, liquid or vapour. Molecules are chosen to fill series, and some have never been made.", "series": ["Loss of py from MCp(CO)(py) as a neutral molecule, in the gas", "Loss of L from RhCp(CO)L as a neutral molecule, in the gas"], "method": {"program": "The DFT code, in Gaussian basis sets, with all electrons and scalar relativity (X2C).", "structures": "Shapes, conformers and spins were searched with the learned potential OrbMol-v2. The lowest few of each spin were then relaxed in PBE0-D3(BJ), which also gave the harmonic vibrations. That used x2c-TZVPPall on C and H, and the energies' basis on other atoms.", "energies": "Single points on those structures, each with a search for lower electronic states, in x2c-TZVPPall (quadruple zeta from K on) with added diffuse functions, and with no counterpoise correction. Open shells are unrestricted, and so is a singlet where that lowers it. Each species has the spin that is lowest in ωB97M-V, which is the main method. ωB97M(2) is a double hybrid. Its second-order term can fail badly for a partly filled d shell, above all in the first row.", "CCSD(T)": "On restricted Hartree–Fock orbitals, in x2c-TZVPPall, plus MP2's change on going to x2c-QZVPPall with added diffuse functions. Hf to Hg instead have cc-pwCVTZ-PP and cc-pwCVQZ-PP, with core potentials. The valence is correlated, with any shells just under it, and the rest is frozen. It isn't extrapolated to a complete basis.", "thermal_terms": "An ideal gas at 1 bar, of rigid rotors with PBE0-D3(BJ)'s unscaled harmonic vibrations. The entropy of modes under about 100 cm⁻¹ is damped by Grimme's formula. Only one conformer counts, so entropies and free energies of floppy molecules are rough. All the methods share these terms, and the spin–orbit shift.", "charges_and_bond_orders": "Intrinsic charges and spin populations come from the DFT code's own form of intrinsic atomic orbitals, and bond orders are Wiberg–Mayer indices in similar orbitals.", "spin_orbit_coupling": "Its shift is that of self-consistent two-component PBE0, in a triple-zeta basis with spin–orbit core potentials on heavy atoms. A light degenerate radical has its first-order lowering instead, and a free F, Cl or Br atom has its hydride's shift plus that lowering (an atom's from the DFT code's built-in PBE atom)."}, "check_against_measurements": "This reaction counts as unchecked, as the check had too few cases like it. On 25 measured binding enthalpies of neutral ligands (mostly CO on transition metals, and amines and ethers on group 13), ωB97M-V is off by a mean of 13 kJ/mol (12%), and misses the marks that were set beforehand.", "check_of_the_search": "Of 139 random reactions that were searched again, with 2.5 times the effort and other random starts, 0 of 263 species and 2 of 32 saddles came out over 4 kJ/mol lower. The largest fall in a barrier was 41 kJ/mol (13%). The reaction enthalpies moved by a mean of 0.1 kJ/mol (0.04%). That leaves out 1 whose repeat hadn't ended.", "doubts": ["Some of these results are doubtful; see the notes after them."], "products_less_reactants": {"enthalpy_at_298_K_kJ_per_mol": {"ωB97M-V": 141.2, "PBE0-D3(BJ)": 148.6, "r²SCAN-D4": 158.3, "ωB97M(2)": 163.0, "CCSD(T)": 158.8}, "agreement": "The 5 values agree on its sign. They span 22 kJ/mol, or 15% of ωB97M-V's.", "its_parts_kJ_per_mol": {"ωB97M-V electronic energy": 150.1, "spin–orbit shift": -0.7, "PBE0-D3(BJ) zero-point energy": -8.0, "heating to 298 K": -0.2}, "PBE0-D3(BJ)_entropy_at_298_K_J_per_mol_K": 170, "ωB97M-V_Gibbs_energy_at_1_bar_kJ_per_mol": {"298 K": 91, "500 K": 54, "700 K": 18}, "D3(BJ)_dispersion's_part_of_PBE0's_value_kJ_per_mol": 18.0}, "the_broken_bond_in_PBE0-D3(BJ)": {"ligand": "py", "distances_Å": {"Rh–N": 2.069}, "bond_order": 0.42, "relaxed_force_constant_N_per_m": 161, "ligand's_intrinsic_charge_e": 0.17, "ligand's_Bader_charge_e": 0.09, "electronic_energy_to_part_the_unrelaxed_fragments_kJ_per_mol": 161, "their_relaxation_afterwards_kJ_per_mol": {"the rest": -2, "the ligand": -2}}, "ceilings_on_the_rate": {"method": "A rough ceiling, as no path was searched: the equilibrium constant, times the rate at which the two products would rejoin if every collision of hard spheres 5 Å across did so, and at most kT/h. A barrier to rejoining, a change of spin or the need to line up makes the real rate lower, perhaps by powers of ten. It's the forward rate alone, in the high-pressure limit, so a small molecule at a reactor's pressure can be far slower, and a surface far faster. The rates aren't checked against measurements, and an error of 10 kJ/mol changes one 8-fold at 300 °C. The methods share their entropies, whose error can be tenfold too, and isn't in the spread.", "200 °C": {"log10_of_the_rate_per_s": {"ωB97M-V": 3.2, "PBE0-D3(BJ)": 2.4, "r²SCAN-D4": 1.3, "ωB97M(2)": 0.8, "CCSD(T)": 1.3}, "spread_across_methods_in_powers_of_ten": 2.4, "in_ωB97M-V": {"set_by": "the products' parting", "ΔH_kJ_per_mol": 139, "log10_of_the_prefactor_of_exp(−ΔH/RT)_per_s": 18.5}}, "300 °C": {"log10_of_the_rate_per_s": {"ωB97M-V": 5.9, "PBE0-D3(BJ)": 5.3, "r²SCAN-D4": 4.4, "ωB97M(2)": 3.9, "CCSD(T)": 4.3}, "spread_across_methods_in_powers_of_ten": 2.0, "in_ωB97M-V": {"set_by": "the products' parting", "ΔH_kJ_per_mol": 138, "log10_of_the_prefactor_of_exp(−ΔH/RT)_per_s": 18.5}}, "400 °C": {"log10_of_the_rate_per_s": {"ωB97M-V": 7.8, "PBE0-D3(BJ)": 7.3, "r²SCAN-D4": 6.5, "ωB97M(2)": 6.1, "CCSD(T)": 6.5}, "spread_across_methods_in_powers_of_ten": 1.7, "in_ωB97M-V": {"set_by": "the products' parting", "ΔH_kJ_per_mol": 136, "log10_of_the_prefactor_of_exp(−ΔH/RT)_per_s": 18.4}}}, "species": [{"species": "RhCp(CO)(py)", "name": "carbonyl(cyclopentadienyl)(pyridine)rhodium", "formula": "C11H10NORh", "spin": "singlet", "spins_tried": ["singlet", "triplet"], "starts_relaxed": {"by the learned potential": 38, "by DFT, until clearly higher": 3}, "in_PBE0-D3(BJ)": {"bonds_to_the_centre": [{"ligand": "Cp", "count": 1, "binds": "by 5 of its 5 possible donor atoms", "distances_Å": {"Rh–C": [2.175, 2.277, 2.289, 2.291, 2.318]}, "sum_of_those_bonds'_orders": 1.06, "ligand's_intrinsic_charge_e": -0.47}, {"ligand": "CO", "count": 1, "distances_Å": {"Rh–C": 1.812}, "bond_order": 1.21, "relaxed_force_constant_N_per_m": 365, "ligand's_intrinsic_charge_e": -0.19}, {"ligand": "py", "count": 1, "distances_Å": {"Rh–N": 2.069}, "bond_order": 0.42, "relaxed_force_constant_N_per_m": 161, "ligand's_intrinsic_charge_e": 0.17}], "angles_degrees": {"C–Rh–Cp": [137], "C–Rh–N": [91], "Cp–Rh–N": [132]}, "centre's_charge_e": {"intrinsic": 0.49, "Bader": 0.46}, "dipole_moment_D": 5.04, "highest_filled_level_eV": -4.77, "orbital_gap_eV": 3.17, "zero_point_energy_kJ_per_mol": 481.9, "entropy_at_298_K_J_per_mol_K": 476, "strongest_harmonic_infrared_bands_[cm⁻¹,km/mol]": [[582, 29], [711, 45], [784, 108], [1519, 30], [2041, 967]], "atoms_Å": "Rh 0.000 0.000 0.000; C 1.039 1.895 0.836; C -0.224 2.239 0.345; C -1.192 1.468 1.075; C -0.515 0.744 2.103; C 0.859 0.946 1.902; H 1.985 2.288 0.493; H -0.437 2.928 -0.456; H -2.262 1.531 0.950; H -0.971 0.113 2.848; H 1.654 0.498 2.480; C -1.180 -0.780 -1.131; O -1.916 -1.292 -1.856; C 1.273 -2.636 -0.714; C 2.274 -3.528 -1.044; C 3.565 -3.061 -1.227; C 3.794 -1.704 -1.078; C 2.738 -0.872 -0.762; N 1.488 -1.320 -0.572; H 0.258 -2.968 -0.548; H 2.033 -4.577 -1.148; H 4.371 -3.738 -1.482; H 4.780 -1.279 -1.214; H 2.874 0.195 -0.660"}}, {"species": "RhCp(CO)", "name": "carbonyl(cyclopentadienyl)rhodium", "formula": "C6H5ORh", "spin": "singlet", "spins_tried": ["singlet", "triplet"], "electronic_energies_of_other_low_spins_over_this_one_kJ_per_mol": {"triplet": {"ωB97M-V": 8.7, "PBE0-D3(BJ)": 3.5, "r²SCAN-D4": 1.0, "ωB97M(2)": 16.2}}, "starts_relaxed": {"by the learned potential": 82, "by DFT, until clearly higher": 2}, "in_PBE0-D3(BJ)": {"bonds_to_the_centre": [{"ligand": "Cp", "count": 1, "binds": "by 5 of its 5 possible donor atoms", "distances_Å": {"Rh–C": [2.115, 2.259, 2.259, 2.307, 2.308]}, "sum_of_those_bonds'_orders": 1.35, "ligand's_intrinsic_charge_e": -0.33}, {"ligand": "CO", "count": 1, "distances_Å": {"Rh–C": 1.829}, "bond_order": 1.17, "relaxed_force_constant_N_per_m": 320, "ligand's_intrinsic_charge_e": -0.15}], "angles_degrees": {"C–Rh–Cp": [137]}, "centre's_charge_e": {"intrinsic": 0.49, "Bader": 0.39}, "dipole_moment_D": 2.36, "highest_filled_level_eV": -5.4, "orbital_gap_eV": 2.83, "zero_point_energy_kJ_per_mol": 239.7, "entropy_at_298_K_J_per_mol_K": 364, "strongest_harmonic_infrared_bands_[cm⁻¹,km/mol]": [[565, 19], [788, 72], [1030, 21], [1388, 12], [2065, 1076]], "atoms_Å": "Rh 0.000 0.000 0.000; C 1.709 1.435 -0.586; C 0.484 2.105 -0.661; C -0.117 2.011 0.646; C 0.835 1.415 1.550; C 1.925 1.011 0.772; H 2.392 1.267 -1.405; H 0.049 2.567 -1.531; H -1.059 2.452 0.933; H 0.705 1.276 2.610; H 2.794 0.477 1.127; C -1.739 -0.560 0.103; O -2.834 -0.896 0.172"}}, {"species": "pyridine", "name": "pyridine", "formula": "C5H5N", "smiles": "c1ccncc1", "spin": "singlet"}], "notes_on_the_results": {"doubts": ["The DFT code warned of RhCp(CO) in r²SCAN-D4 (changed spin), so that method's value is less sure.", "In ωB97M-V the triplet of RhCp(CO) is only 9 kJ/mol higher, which is too little to be sure of its spin."]}, "run_times": ["search over shapes, conformers and spins, with the learned potential OrbMol-v2, 3 runs (11 to 24 atoms): 12 to 199 s each on 4 vCPUs (AMD EPYC).", "PBE0-D3(BJ) relaxations and vibrations, in the DFT code (24 atoms): 614 s on 16 vCPUs (AMD EPYC).", "single points in four functionals, with PBE0's charges and bond orders, in the DFT code (24 atoms): 365 s on 16 vCPUs (AMD EPYC).", "PBE0-D3(BJ) relaxations and vibrations, in the DFT code (13 atoms): 498 s on 8 vCPUs (AMD EPYC).", "single points in four functionals, with PBE0's charges and bond orders, in the DFT code, 2 runs (13 atoms): 153 to 234 s each on 8 vCPUs (AMD EPYC).", "PBE0-D3(BJ) relaxations and vibrations, in the DFT code (11 atoms): 23 s on 4 vCPUs (AMD EPYC).", "single points in four functionals, with PBE0's charges and bond orders, in the DFT code (11 atoms): 44 s on 4 vCPUs (AMD EPYC).", "PBE0 single points without and with spin–orbit coupling, in the DFT code (24 atoms): 38 s on 8 vCPUs (AMD EPYC).", "CCSD(T) in a triple-zeta basis, and MP2 in a quadruple-zeta one, in the DFT code (24 atoms): 68 s on one H200.", "PBE0 single points without and with spin–orbit coupling, in the DFT code, 2 runs (11 to 13 atoms): 5 to 126 s each on 4 vCPUs (AMD EPYC).", "CCSD(T) in a triple-zeta basis, and MP2 in a quadruple-zeta one, in the DFT code, 2 runs (11 to 13 atoms): 17 to 193 s each on 16 vCPUs (AMD EPYC).", "PBE0-D3(BJ) single points of the two unrelaxed fragments, in the DFT code (13 atoms): 36 s on 8 vCPUs (AMD EPYC)."]}